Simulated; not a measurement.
{"formula": "HfZrO4", "space_group": "P-1", "property": "a dopant's or impurity's charge states, levels and formation energy", "of": {"defect": "K on Hf's site"}, "series": ["Guests on Hf's site in HfZrO4 (P-1)", "K on Hf's site in different crystals"], "results": {"r²SCAN": {"method": {"name": "r²SCAN supercell at one k-point, searched from several starting structures in PBEsol, corrected for its size, and set against HSE06's band edges, with the energies of the states that are stable or nearly so from a larger supercell of 144 atoms", "program": "VASP 6.6.1 for the supercells and the alignment of the band edges, and our DFT code for the host's permittivities, gap in HSE06 and competing phases, with our own scripts for the search, the relaxations and the size correction", "known_error": "As it's run here, against 16 measured levels of s and p elements on a site (12 in Si or Ge), this method was 0.09 eV off on average, or 7% of the gap (34% at worst), where guessing mid-gap is 31% off. That passed our mark. It gave no value for 2 more. The tests of the method as it's run here weren't blind: the calculation, and our rules for which values count, were refined after results on those cases had been seen, though nothing was fitted to them. Localised holes have come out as much as 0.8 eV too deep, which for Zn in Ga₂O₃ was 108% of the measured depth. Formation energies were checked only for 8 interstitial 3d metals in Si, and were 0.43 eV (16%) from measured ones on average, and mostly too low.", "formation_energies": "They are VASP's, all lowered by 0.14 eV, which is our DFT code's difference from it on single points at a charge of −3, each with its own elements. That is because VASP's PAW files here are lighter."}, "values": {"host_band_gap_in_HSE06_eV": 5.38, "stable_charges": [1, -1, -2, -3], "further_charges_may_be_stable": true, "transition_levels": [{"charges": "+1/-1", "above_valence_band_eV": 1.2, "below_conduction_band_eV": 4.17}, {"charges": "-1/-2", "above_valence_band_eV": null, "below_conduction_band_eV": null}, {"charges": "-2/-3", "rests_on": "the carrier's orbital in the distorted cell without it, which avoids self-interaction", "above_valence_band_eV": 1.75, "below_conduction_band_eV": 3.63, "kind": "hole localised at the defect"}], "formation_energy_with_fermi_level_at_valence_band_top_eV": {"+1": 4.83, "-1": 7.24, "-2": 8.54, "-3": 10.29}, "formation_energy_with_fermi_level_in_mid_gap_eV": 2.22, "growth_for_these_energies": {"favours_the_defect": "most", "chemical_potentials_from_elements_at_0_K_eV": {"K": -2.19, "Hf": -9.21}, "in_equilibrium_with": ["O₂ gas at 1000 K and 1 bar", "solid K₄Hf₅O₁₂ from the Materials Project", "solid HfO₂ from the Materials Project"]}, "unpaired_electrons": {"+1": 0, "-1": 0, "-2": 1, "-3": 0}, "capture_of_a_carrier": {"charge_before": -2, "captures": "electron", "zero_phonon_line_eV": 3.63, "relaxation_energy_eV": 1.38, "mean_phonon_energy_meV": 63, "huang_rhys_factor": 22.1, "classical_barrier_to_nonradiative_capture_eV": 0.91, "emission_peak_if_radiative_eV": 2.25, "emission_width_at_300_K_eV": 0.76}}, "bader_charges": {"method": "Bader's partition of r²SCAN's density in our DFT code, on VASP's structures and spins, in units of e. They are usually much smaller than formal charges.", "by_the_cell's_charge": {"+1": {"guest": 0.81, "atom_that_it_replaces": 2.73, "nearest_neighbours": [{"element": "O", "count": 7, "mean_charge": -1.06, "in_the_perfect_crystal": -1.35}]}, "−1": {"guest": 0.8, "atom_that_it_replaces": 2.73, "nearest_neighbours": [{"element": "O", "count": 7, "mean_charge": -1.16, "in_the_perfect_crystal": -1.36}]}, "−3": {"guest": 0.79, "atom_that_it_replaces": 2.73, "nearest_neighbours": [{"element": "O", "count": 7, "mean_charge": -1.32, "in_the_perfect_crystal": -1.36}]}}}, "second_code": {"method": "Our DFT code repeated the stable states in r²SCAN as single points on VASP's structures and spins, with its own PAW files and its own energies of the elements. It then searched each for a lower electronic state, with the spin free and the atoms held. The structures, the band edges, any change in a larger supercell and any hydrogen-like estimate are taken from the first calculation, so those aren't checked. For a localised carrier only the closed shell at its structure was repeated, since its energy is taken from that.", "levels_above_valence_band": {"(−2/−3)": {"VASP_eV": 1.75, "dft_eV": 1.74, "difference_as_percent_of_the_gap": -0.2}}, "formation_energy_from_the_elements_in_mid_gap": {"VASP_eV": 9.39, "dft_eV": 9.25, "difference_as_percent": -1.5}, "search_by_charge": {"+1": "It found no state more than 0.05 eV lower.", "−1": "It found no state more than 0.05 eV lower.", "−3": "It found no state more than 0.05 eV lower."}}}, "HSE06": {"method": {"name": "HSE06 supercell at one k-point, with the atoms relaxed from where r²SCAN left them after a search in PBEsol, and corrected for its size, with r²SCAN's changes of energy in a larger supercell of 144 atoms", "program": "Our DFT code, after the semilocal runs in VASP 6.6.1, with our own scripts for the search, the relaxations and the size correction", "known_error": "As it's run here, against 18 measured levels of s and p elements on a site (13 in Si or Ge), this method was 0.08 eV off on average, or 9% of the gap (36% at worst), and mostly too high, where guessing mid-gap is 32% off. That passed our mark. The tests of the method as it's run here weren't blind: the calculation, and our rules for which values count, were refined after results on those cases had been seen, though nothing was fitted to them. It usually binds a localised hole less deeply than the study in r²SCAN does."}, "values": {"host_band_gap_eV": 5.45, "stable_charges": [1, -1, -3], "further_charges_may_be_stable": true, "transition_levels": [{"charges": "+1/-1", "above_valence_band_eV": 1.32, "below_conduction_band_eV": 4.12}, {"charges": "-1/-3", "above_valence_band_eV": 1.7, "below_conduction_band_eV": 3.75}]}}, "DD-RSH-CAM": {"method": {"name": "DD-RSH-CAM supercell at one k-point, with the atoms relaxed from where r²SCAN left them after a search in PBEsol, and corrected for its size, with r²SCAN's changes of energy in a larger supercell of 144 atoms", "program": "Our DFT code, after the semilocal runs in VASP 6.6.1, with our own scripts for the search, the relaxations and the size correction", "known_error": "As it's run here, against 16 measured levels of s and p elements on a site (13 in Si or Ge), this method was 0.10 eV off on average, or 10% of the gap (42% at worst), and mostly too high, where guessing mid-gap is 31% off. That passed our mark. It gave no value for 2 more. The tests of the method as it's run here weren't blind: the calculation, and our rules for which values count, were refined after results on those cases had been seen, though nothing was fitted to them. Localised holes have come out over 1 eV too deep, which for Li in MgO is over 150% of the measured depth."}, "values": {"host_band_gap_eV": 6.53, "stable_charges": [1, 0, -1, -3], "further_charges_may_be_stable": true, "transition_levels": [{"charges": "+1/0", "above_valence_band_eV": 2.0, "below_conduction_band_eV": 4.53}, {"charges": "0/-1", "above_valence_band_eV": 2.02, "below_conduction_band_eV": 4.5}, {"charges": "-1/-3", "above_valence_band_eV": 2.4, "below_conduction_band_eV": 4.12}]}}}, "formation_energy_from_the_elements_in_mid_gap": {"about": "The guest comes from its element at 0 K, and any atom that it replaces returns to its own, so no compound limits their chemical potentials. The Fermi level is in the middle of HSE06's gap, and each method has its own lowest charge there. The elements have r²SCAN's structures and magnetic orders in each method, but for weak moments and moves worth under 0.05 eV, and any change that r²SCAN found in a larger supercell is added in each. Unless it's noted otherwise, the r²SCAN and rev-vdW-DF2 values are VASP's, shifted by our DFT code's difference from it on single points in r²SCAN. The HSE06 value comes from the same code and supercells as its levels, with no dispersion forces. The rev-vdW-DF2 value comes from single points in VASP on r²SCAN's structures and spins, at each charge within 0.5 eV of the lowest in r²SCAN. HSE06's and rev-vdW-DF2's formation energies haven't been checked against measurements. HSE06's value rests on elemental Hf, and a hybrid is poorly suited to a metal with partly filled d bands.", "r²SCAN": {"program": "VASP, shifted towards our DFT code", "charge": -3, "energy_eV": 9.25}, "HSE06": {"program": "our DFT code", "charge": -3, "energy_eV": 9.48, "by_charge_with_fermi_level_at_valence_band_top_eV": {"+1": 11.61, "−1": 14.26, "−3": 17.66}}, "rev-vdW-DF2": {"program": "VASP, shifted towards our DFT code", "charge": -3, "energy_eV": 8.56}, "agreement": {"on_the_sign": "they agree", "spread_eV": 0.92, "spread_as_percent_of_the_mean_size": 10}}, "explaining_quantities": {"about": "These are for the first supercell, and the charges that came out stable, except those whose energy is only an estimate. Each functional relaxes from the last one's structure, and stops once it's predicted to gain under 8 meV more (16 in r²SCAN, after its first step), so distances may be a few hundredths of an Å off its own minimum, or still the last one's. One k-point can split bonds that should be equal, by as much as 6% for a soft centre in a narrow gap, and so a splitting of that size doesn't show a real distortion. A guest's move off its site may be false too. Orbitals are Kohn–Sham ones at the supercell's one k-point, which misses the band edges, and count from that functional's own valence-band top with no correction for the cell's charge, so they aren't transition levels. The nearest atoms needn't all be bonded.", "host_band_edges_on_r²SCAN's_structure_with_the_mean_potentials_aligned": {"r²SCAN": {"valence_band_top_eV": 0.0, "conduction_band_bottom_eV": 4.29}, "HSE06": {"valence_band_top_eV": -0.7, "conduction_band_bottom_eV": 4.68}}, "host_static_permittivity_in_r²SCAN_principal_values": [15.5, 19.6, 21.4], "r²SCAN": {"moments_and_shares": "within VASP's atomic spheres", "nearest_atoms_of_the_replaced_atom_Å": {"O": [2.04, 2.05, 2.13, 2.14, 2.15, 2.23, 2.25]}, "by_charge": {"+1": {"nearest_atoms_Å": {"O": [2.4, 2.47, 2.55, 2.56, 2.82, 2.83]}, "guest_off_its_site_Å": 0.73, "largest_move_of_a_host_atom_Å": 1.56, "the_cell's_moment_μB": 0, "highest_filled_orbital": {"eV": 0.04, "percent_on_the_guest": 2}, "lowest_empty_orbital": {"eV": 3.99, "percent_on_the_guest": 0}}, "-1": {"nearest_atoms_Å": {"O": [2.32, 2.43, 2.45, 2.45, 2.49, 2.57]}, "guest_off_its_site_Å": 0.19, "largest_move_of_a_host_atom_Å": 1.55, "the_cell's_moment_μB": 0, "highest_filled_orbital": {"eV": 0.18, "percent_on_the_guest": 2}, "lowest_empty_orbital": {"eV": 4.0, "percent_on_the_guest": 0}}, "-2": {"nearest_atoms_Å": {"O": [2.32, 2.34, 2.35, 2.44, 2.47, 2.55, 2.56]}, "guest_off_its_site_Å": 0.19, "largest_move_of_a_host_atom_Å": 0.52, "percent_of_the_trapped_carrier_on_the_guest": 6}, "-3": {"nearest_atoms_Å": {"O": [2.35, 2.44, 2.49, 2.5, 2.51]}, "guest_off_its_site_Å": 0.11, "largest_move_of_a_host_atom_Å": 0.34, "the_cell's_moment_μB": 0, "highest_filled_orbital": {"eV": 0.03, "percent_on_the_guest": 2}, "lowest_empty_orbital": {"eV": 4.55, "percent_on_the_guest": 0}}}}, "HSE06": {"moments_and_shares": "Hirshfeld's and Voronoi's, in our DFT code", "nearest_atoms_of_the_replaced_atom_Å": {"O": [2.05, 2.06, 2.14, 2.14, 2.16, 2.24, 2.25]}, "by_charge": {"+1": {"nearest_atoms_Å": {"O": [2.4, 2.46, 2.55, 2.55, 2.8, 2.85]}, "guest_off_its_site_Å": 0.76, "largest_move_of_a_host_atom_Å": 1.56, "the_cell's_moment_μB": 0, "highest_filled_orbital": {"eV": 0.08, "percent_on_the_guest": 1}, "lowest_empty_orbital": {"eV": 5.46, "percent_on_the_guest": 2}}, "-1": {"nearest_atoms_Å": {"O": [2.43, 2.45, 2.45, 2.49, 2.57]}, "guest_off_its_site_Å": 0.2, "largest_move_of_a_host_atom_Å": 1.56, "the_cell's_moment_μB": 0, "highest_filled_orbital": {"eV": 0.18, "percent_on_the_guest": 1}, "lowest_empty_orbital": {"eV": 5.41, "percent_on_the_guest": 1}}, "-3": {"nearest_atoms_Å": {"O": [2.36, 2.45, 2.49, 2.5, 2.51]}, "guest_off_its_site_Å": 0.12, "largest_move_of_a_host_atom_Å": 0.33, "the_cell's_moment_μB": 0, "highest_filled_orbital": {"eV": 0.05, "percent_on_the_guest": 1}, "lowest_empty_orbital": {"eV": 5.72, "percent_on_the_guest": 0}}}}, "DD-RSH-CAM": {"moments_and_shares": "Hirshfeld's and Voronoi's, in our DFT code", "nearest_atoms_of_the_replaced_atom_Å": {"O": [2.05, 2.06, 2.13, 2.14, 2.15, 2.26, 2.26]}, "by_charge": {"+1": {"nearest_atoms_Å": {"O": [2.4, 2.47, 2.54, 2.55, 2.81, 2.84]}, "guest_off_its_site_Å": 0.68, "largest_move_of_a_host_atom_Å": 1.57, "the_cell's_moment_μB": 0, "highest_filled_orbital": {"eV": 0.02, "percent_on_the_guest": 1}, "lowest_empty_orbital": {"eV": 6.53, "percent_on_the_guest": 4}}, "0": {"nearest_atoms_Å": {"O": [2.43, 2.45, 2.47, 2.52, 2.56]}, "guest_off_its_site_Å": 0.23, "largest_move_of_a_host_atom_Å": 1.56, "the_cell's_moment_μB": 1, "moment_on_the_guest_μB": 0.01, "highest_filled_orbital": {"eV": -0.07, "percent_on_the_guest": 0}, "lowest_empty_orbital": {"eV": 3.83, "percent_on_the_guest": 2}}, "-1": {"nearest_atoms_Å": {"O": [2.34, 2.44, 2.46, 2.46, 2.5, 2.57]}, "guest_off_its_site_Å": 0.2, "largest_move_of_a_host_atom_Å": 1.59, "the_cell's_moment_μB": 0, "highest_filled_orbital": {"eV": 0.14, "percent_on_the_guest": 1}, "lowest_empty_orbital": {"eV": 6.48, "percent_on_the_guest": 1}}, "-3": {"nearest_atoms_Å": {"O": [2.32, 2.36, 2.46, 2.49, 2.5, 2.52]}, "guest_off_its_site_Å": 0.13, "largest_move_of_a_host_atom_Å": 0.34, "the_cell's_moment_μB": 0, "highest_filled_orbital": {"eV": 0.03, "percent_on_the_guest": 0}, "lowest_empty_orbital": {"eV": 6.79, "percent_on_the_guest": 0}}}}}, "structure": {"host": {"relaxed_in": "r²SCAN", "relaxed_by": "our DFT code", "cell": {"a": 5.133, "b": 5.204, "c": 5.312, "alpha": 89.89, "beta": 80.57, "gamma": 89.85}, "sites": [["Hf", "2i", 0.2229, 0.4587, 0.2084], ["Zr", "2i", 0.2246, 0.0427, 0.7095], ["O", "2i", 0.0505, 0.7554, 0.9784], ["O", "2i", 0.052, 0.7403, 0.4782], ["O", "2i", 0.4289, 0.167, 0.3435], ["O", "2i", 0.4318, 0.3345, 0.8447]], "starting_structure": "an ordered model of a disordered alloy, made by putting other elements into a structure from the Materials Project or the Crystallography Open Database and relaxing it with the learned potential PET-OMat"}, "defect_in_r²SCAN": {"supercell_vectors_Å": [[-6.006, 5.199, -5.218], [-6.042, -5.209, -5.214], [-3.35, 0.023, 10.493]], "the_16_nearest_atoms_from_the_guest_by_charge_Å": {"+1": [["O", -1.35, 1.44, 1.23], ["O", 0.48, -0.98, -2.13], ["O", 0.52, -2.12, -1.16], ["O", -1.65, -1.36, 1.38], ["O", 0.7, 2.3, -0.87], ["O", -1.81, 1.38, -1.67], ["O", 1.58, 1.59, 1.73], ["O", -2.27, -1.38, -1.51], ["O", 1.07, -0.89, 2.86], ["O", 0.61, 3.36, 0.18], ["Zr", -0.21, -2.47, 2.37], ["Hf", 2.14, 0.14, -2.74], ["Hf", -2.29, 0.19, 2.66], ["O", 3.02, -1.3, -1.37], ["Zr", 2.58, 2.47, 0.09], ["Zr", -0.14, 2.76, 2.28]], "-1": [["O", 2.09, 0.91, -0.42], ["O", -0.86, 1.54, 1.53], ["O", 0.98, -0.99, -1.99], ["O", -1.21, -1.28, 1.7], ["O", 1.02, -2.03, -0.93], ["O", -1.33, 1.53, -1.43], ["O", -1.82, -1.32, -1.25], ["Zr", -2.29, 2.45, 0.3], ["Hf", 2.6, 0.37, -2.28], ["Hf", -1.81, 0.32, 2.96], ["Zr", -2.23, -2.69, 0.28], ["Zr", 0.28, -2.34, 2.64], ["O", 1.52, -0.75, 3.14], ["Zr", -0.52, -2.34, -2.64], ["Hf", -2.75, 0.32, -2.33], ["O", 2.15, 1.86, 2.26]], "-2": [["O", 1.08, -1.94, 0.68], ["O", 2.14, 0.84, -0.38], ["O", -0.88, 1.48, 1.59], ["O", -1.36, 1.56, -1.3], ["O", 0.72, -0.8, -2.22], ["O", -1.82, -1.37, -1.15], ["O", -1.36, -1.29, 1.75], ["Hf", 2.39, 0.21, -2.34], ["Zr", -2.32, 2.44, 0.42], ["Zr", 0.37, -2.32, 2.54], ["Hf", -2.73, 0.26, -2.17], ["Zr", -0.52, -2.29, -2.63], ["Zr", -2.27, -2.69, 0.39], ["Hf", -1.85, 0.27, 3.02], ["O", 2.1, 1.81, 2.29], ["O", 1.04, 3.43, 0.6]], "-3": [["O", 2.06, 0.97, -0.38], ["O", 1.16, -1.9, 0.68], ["O", -0.78, 1.54, 1.6], ["O", -1.27, 1.61, -1.32], ["O", 0.8, -0.75, -2.23], ["O", -1.76, -1.34, -1.16], ["O", -1.27, -1.24, 1.77], ["Hf", 2.46, 0.32, -2.23], ["Zr", -2.22, 2.49, 0.42], ["Hf", -2.63, 0.31, -2.19], ["Zr", 0.47, -2.26, 2.55], ["Zr", -2.17, -2.65, 0.39], ["Zr", -0.44, -2.23, -2.64], ["Hf", -1.76, 0.33, 3.04], ["O", -3.4, 0.92, -0.25], ["O", 1.32, 1.89, -2.91]]}}}, "notes": {"on all the methods": ["Charges from +1 to −3 were calculated, in a supercell of 72 atoms whose images lie 9.5 Å apart. There, at one mean-value k-point, away from Γ, VASP relaxed 131 defect structures with PBEsol, and then, with r²SCAN, the best at each charge that the defect held. A relaxation stops, often at its first step in the second functional, once it is predicted to gain under 4 meV more in the first or 8 meV in the second (16 after its first step), and that gain is counted. One that runs out of steps may have up to 50 meV left. The size correction (after Kumagai and Oba) uses a static permittivity of 16 to 21 by axis. Of the structures in PBEsol, 52 began from random distortions, at charges of +1, 0, −1, −2 and −3, and 40 of these came to no usable end. Where PBEsol left other forms near the best there, the lowest few were relaxed in r²SCAN too. Next, four in PBEsol began from the best structure of a nearby charge. Last, at +1, 16 in PBEsol began with two of the host's O atoms joined, which led to a lower state at a charge of +1. That stage, with its finds carried to nearby charges, lowered the first supercell's own state by 1.14 eV at +1.", "This K has no valence electron left to give once the defect's charge is −3, so at −1 and +1 the further holes are on the host's atoms.", "Only the nearest neighbours are listed, so longer bonds may be left out.", "Every value leaves out spin–orbit coupling, which in r²SCAN hardly changes the host's gap.", "The host was relaxed with its symmetry kept. On a coarser k-mesh that both codes took, VASP's gap with the supercell's PAW files differs from our DFT code's in HSE06 by −0.027 eV (−0.5%), and in DD-RSH-CAM by −0.047 eV (−0.7%). The conduction-band bottom is set by our DFT code's gap, so depths below it from VASP's cells would change by as much against VASP's own.", "DD-RSH-CAM's share of exact exchange comes from the electronic permittivity in r²SCAN, and wasn't made self-consistent. Fitted to the screening in the random-phase approximation on r²SCAN's bands, its inverse range is 1.49 Å⁻¹.", "The search can still miss a lower structure. In 91 settled defects of a random sample, twelve further random starting structures at each charge that they held lowered the least energy at some Fermi level by over 0.1 eV in 11, in r²SCAN's first supercell. The median of those falls was 0.4 eV (17% of the gap), and the largest 1.9 eV. Counting unstable charges too, 27 of 424 states fell by over 0.1 eV. This record's values include no such further random structures.", "To scale any error here, 0.1 eV is 1.9% of this crystal's gap in HSE06. The tests and other runs of ours that the methods' notes cite mostly used earlier builds of the programs."], "on r²SCAN": ["Aligned by the mean electrostatic potential, HSE06's valence-band top lies 0.70 eV below r²SCAN's, and its conduction-band bottom 0.39 eV above r²SCAN's, whose gap is 4.29 eV with the supercell's settings. Unless it is said below, a deep level stays put while those edges move, so its depth changes by that edge's shift.", "With r²SCAN, VASP also relaxed the states that are stable or nearly so in a larger supercell, of 144 atoms whose images lie 12.4 Å apart, and corrected them likewise. That changed their energies by +0.22 eV at +1, +0.06 eV at −1, −0.04 eV at −2, −0.02 eV at −2 with the hole trapped and −0.05 eV at −3. The results include those changes, while the structures and the relaxation that follows a capture are the first cell's. Any other charge takes the change of the nearest one that was repeated without a trapped carrier. Counting from the valence-band top, the first cell alone gave (+1/−1) unsettled at 1.28 eV; (−1/−2) unsettled at 1.38 eV; (−2/−3) at 1.77 eV.", "The level (+1/−1) is where those two charges cross, but the charge 0 may be stable between them, since its hole might trap itself in so polar a crystal, and no distortion that would trap it was calculated. The charge of +1 may not be stable at all, since the state at a charge of 0 may lie lower. The level (−1/−2) isn't settled, since if the localised hole comes out too deep, it comes out too near the valence band. The crossing (−1/−3) doesn't depend on that, and lies 1.52 eV above the valence-band top. At the level (−2/−3) the hole is localised on a pair of O that were 2.43 Å apart. Its energy is taken from the orbital that it empties, in the distorted cell with that orbital filled, since r²SCAN would spread it out, and moves with the valence-band top from r²SCAN to HSE06.", "At a charge of −1, it has 7 O at 2.32 to 2.57 Å, where Hf had 7 O at 2.04 to 2.25 Å, and one O atom has moved 1.6 Å off its site, and two O have formed a bond of 1.49 Å. At a charge of −2 the defect has the localised hole. It is shared by two O, which close from 2.43 to 2.13 Å and hold 55% and 26% of its orbital.", "At a charge of −2 the defect can capture an electron from the conduction-band bottom, which frees 3.63 eV. The atoms then move, by 2.9 amu^½ Å in mass-weighted distance, and give 1.38 eV to phonons, so the emission peaks at 2.25 eV. Of that relaxation, 0.30 eV is the correction for the cell's size, mostly for the ions' polarisation beyond it. The motion and its forces are only those within the cell. By the forces that set off that motion, the phonons' mean energy is 63 meV, and so the Huang–Rhys factor is 22. That makes the band 0.69 eV wide at half its height in the cold, and 0.76 eV at 300 K. The two states' parabolas cross 0.91 eV up, which is the classical barrier to capture without light. Any error in HSE06's gap passes into these energies. Stiff modes rule the phonons' mean energy, so the Huang–Rhys factor is a lower bound. The electron is taken from its band's edge, though by this method it first traps itself in this crystal, by 0.17 eV, which would lower the zero-phonon line by as much. In our tests of an earlier version of this method in GaN, emission peaks were 0.15 to 0.9 eV too low, or 4 to 26% of its gap.", "These further numbers aren't settled. A state at a charge of 0 isn't counted, since this method can't put a further, loosely held hole on the same footing as the trapped first one. If it is counted, then by r²SCAN's own states, at +1, 0, −1, −2 and −3, without the trapped one, the metastable (0/−1) lies 1.12 eV above the valence-band top.", "By this method a hole also traps itself in the perfect crystal, by 0.35 eV, so no more than the rest of its depth binds it to the defect.", "These numbers aren't settled, and are only for information. Counted from the valence-band top, the runs put the level (−1/−2) at 1.30 eV.", "O₂ is taken as no richer than at 1000 K and 1 bar, and all else is at 0 K. With the Fermi level less than 1.95 eV below the conduction-band bottom its energy is below zero, so it would form until it had pushed the Fermi level back.", "The charge −2 is stable by only 0.22 eV, which is within this method's error, so it may not be stable at all. HSE06 often makes so wide a gap too narrow, by a few tenths of an eV or, in the widest, by over 2 eV, so levels may lie further from one edge or both than is given, and one just inside the true gap may be missed. The edges' error also passes into the formation energies of charged states, and of those with a shallow or localised carrier.", "The chemical potentials rest on energies at 0 K in r²SCAN, by our DFT code, of the elements, the host and any competing phases, each relaxed within its symmetry and searched for lower magnetic states in small cells. Those phases were picked from lists of known and predicted crystals by earlier calculations and learned potentials' estimates, so one may have been missed. Unmeasured cells that seem to be only the host with a little of the guest weren't counted.", "Between the charges +1 and −1 this K's Bader charge changes by only 0.01 e, so the carriers that make that difference probably lie mostly on the host's atoms.", "Between the charges −1 and −3 this K's Bader charge changes by only 0.01 e, so the carriers that make that difference probably lie mostly on the host's atoms."], "on HSE06": ["Our DFT code then relaxed the perfect cell and six of the defect's structures in HSE06, on the same lattice. The perfect cell's atoms moved by up to 0.02 Å, which gained 0.10 eV, and the defect's structures were given the same moves beforehand. The valence-band top and the gap of 5.45 eV are HSE06's by our DFT code for the crystal's own cell, whose atoms were relaxed likewise, but on a k-mesh and with its symmetry kept. That widened the gap by 0.07 eV.", "At each structure's end our DFT code searched for a lower electronic state, with the net spin free. The atoms were held in that search, so it can miss a state that is lower only once they have moved. For the states that count it found none more than 0.03 eV lower.", "With r²SCAN, VASP also relaxed the states that are stable or nearly so in a larger supercell, of 144 atoms whose images lie 12.4 Å apart, and corrected them likewise. That changed their energies by +0.22 eV at +1, +0.06 eV at −1, −0.02 eV at −2 and −0.05 eV at −3. HSE06 wasn't run in that cell, and its energies at those charges are given the same changes. Any other charge takes the change of the nearest one that was repeated without a trapped carrier. Where its own hole is spread and not trapped, that state takes the change of the one without it.", "As the Fermi level rises through the gap, the defect's charge goes from +1 to −1, then −3. (+1/−1) lies 1.32 eV above the valence-band top and 4.12 eV below the conduction-band bottom. It takes more than one electron at once, but there the charge 0 lies 0.10 eV higher, so near that a negative U isn't shown. (−1/−3) lies 1.70 eV above the valence-band top and 3.75 eV below the conduction-band bottom. It takes more than one electron at once (negative U), and there the charge −2 lies 0.14 eV higher.", "Counting from the valence-band top, the study from r²SCAN's energies, in HSE06's gap of 5.38 eV on r²SCAN's structure, has (+1/−1) unsettled at 1.20 eV; (−1/−2) unsettled at 1.30 eV; (−2/−3) at 1.75 eV. That study's energy at a charge of −2 isn't plain r²SCAN's, whose self-interaction tends to spread a carrier. The trapped hole's energy is taken from its orbital, as calculated in the same structure without that carrier.", "The defect's own relaxation in HSE06 gained 0.09 eV at +1, 0.15 eV at 0, 0.05 eV at −1, 0.02 eV at −2 and 0.01 eV at −3. With self-interaction taken out, the study in r²SCAN traps a hole 1.75 eV from the valence-band top, at a charge of −2. Methods can differ by half an eV or more on such a carrier, even on one structure.", "The following capture's numbers are only for information, and aren't settled, since one of its two states isn't counted as stable. At a charge of −1 the defect can capture an electron from the conduction-band bottom, which frees 3.61 eV. The atoms then rearrange, by 9.0 amu^½ Å in mass-weighted distance, and give 3.85 eV to phonons, which is more than that, so it gives off no light. Of that relaxation, 0.26 eV is the correction for the cell's size, mostly for the ions' polarisation beyond it. The motion and its forces are only those within the cell. An atom moves by 1.5 Å or more, even to the nearest copy of the final structure. By the forces that set off that motion, the phonons' mean energy is 23 meV, and so the Huang–Rhys factor is 164. The two states' parabolas cross 0.00 eV up, which is the classical barrier to capture without light. Any error in HSE06's gap passes into these energies. This capture is at the level (−1/−2), 1.84 eV above the valence-band top and 3.61 eV below the conduction-band bottom. That isn't among the levels above, since the state at a charge of −2 misses being stable by 0.14 eV where it comes nearest. In that state, with one unpaired electron and 91% of the atoms' spin on two O, it has 7 O at 2.32 to 2.58 Å, where Hf had 7 O at 2.05 to 2.25 Å.", "HSE06 often makes so wide a gap too narrow, by a few tenths of an eV or, in the widest, by over 2 eV, so levels may lie further from one edge or both than is given, and one just inside the true gap may be missed."], "on DD-RSH-CAM": ["Our DFT code then relaxed the perfect cell and six of the defect's structures in DD-RSH-CAM, on the same lattice. The perfect cell's atoms moved by up to 0.06 Å, which gained 0.20 eV, and the defect's structures were given the same moves beforehand. The valence-band top and the gap of 6.53 eV are DD-RSH-CAM's by our DFT code for the crystal's own cell, whose atoms were relaxed likewise, but on a k-mesh and with its symmetry kept. That widened the gap by 0.14 eV. DD-RSH-CAM's share of exact exchange falls from 100% at short range to 21% at long range, which is the inverse of the crystal's electronic permittivity, and is half way between at 0.3 Å. Where a band edge is made of d levels whose shell isn't full, DD-RSH-CAM's gap can be far too wide: by 1 to 3 eV in the monoxides from MnO to NiO (Liu et al., 2020, J. Phys.: Condens. Matter 32, 015502). In our tests it is 0.7 eV too wide in TiO₂, whose shell is empty, and in LiCoO₂, whose cobalt has no moment, it is 6.5 eV where HSE06 gives 4.2.", "At each structure's end our DFT code searched for a lower electronic state, with the net spin free. The atoms were held in that search, so it can miss a state that is lower only once they have moved. For the states that count it found none more than 0.03 eV lower.", "With r²SCAN, VASP also relaxed the states that are stable or nearly so in a larger supercell, of 144 atoms whose images lie 12.4 Å apart, and corrected them likewise. That changed their energies by +0.22 eV at +1, +0.06 eV at −1, −0.02 eV at −2 and −0.05 eV at −3. DD-RSH-CAM wasn't run in that cell, and its energies at those charges are given the same changes. Any other charge takes the change of the nearest one that was repeated without a trapped carrier. Where its own hole is spread and not trapped, that state takes the change of the one without it.", "As the Fermi level rises through the gap, the defect's charge goes from +1 to 0, then −1, then −3. (+1/0) lies 2.00 eV above the valence-band top and 4.53 eV below the conduction-band bottom. (0/−1) lies 2.02 eV above the valence-band top and 4.50 eV below the conduction-band bottom. (−1/−3) lies 2.40 eV above the valence-band top and 4.12 eV below the conduction-band bottom. It takes more than one electron at once, but there the charge −2 lies 0.04 eV higher, so near that a negative U isn't shown.", "Counting from the valence-band top, the study from r²SCAN's energies, in HSE06's gap of 5.4 eV, has (+1/−1) unsettled at 1.20 eV; (−1/−2) unsettled at 1.30 eV; (−2/−3) at 1.75 eV. That puts (−2/−3) 3.63 eV below HSE06's conduction-band bottom. That study's energy at a charge of −2 isn't plain r²SCAN's, whose self-interaction tends to spread a carrier. The trapped hole's energy is taken from its orbital, as calculated in the same structure without that carrier.", "At a charge of −3, it has 7 O at 2.32 to 2.52 Å, where Hf had 7 O at 2.05 to 2.26 Å.", "The defect's own relaxation in DD-RSH-CAM gained 0.25 eV at +1, 0.20 eV at 0, 0.07 eV at −1, 0.04 eV at −2 and 0.03 eV at −3. With self-interaction taken out, the study in r²SCAN traps a hole 1.75 eV from the valence-band top, at a charge of −2. Methods can differ by half an eV or more on such a carrier, even on one structure.", "The following capture's numbers are only for information, and aren't settled, since one of its two states isn't counted as stable. At a charge of −1 the defect can capture an electron from the conduction-band bottom, which frees 4.09 eV. Its luminescence isn't settled, since a carrier has a wide orbital, which in so small a cell gains too much by exchange with itself, so these numbers are only for information. The atoms then rearrange, by 9.0 amu^½ Å in mass-weighted distance, and give 4.02 eV to phonons, so the emission peaks at 0.07 eV. Of that relaxation, 0.26 eV is the correction for the cell's size, mostly for the ions' polarisation beyond it. The motion and its forces are only those within the cell. An atom moves by 1.5 Å or more, even to the nearest copy of the final structure. By the forces that set off that motion, the phonons' mean energy is 23 meV, and so the Huang–Rhys factor is 178. That makes the band 0.71 eV wide at half its height in the cold, and 1.11 eV at 300 K. The two states' parabolas cross 0.00 eV up, which is the classical barrier to capture without light. Any error in DD-RSH-CAM's gap passes into these energies. This capture is at the level (−1/−2), 2.44 eV above the valence-band top and 4.09 eV below the conduction-band bottom. That isn't among the levels above, since the state at a charge of −2 misses being stable by 0.04 eV where it comes nearest. In that state, with one unpaired electron and 91% of the atoms' spin on two O, it has 7 O at 2.32 to 2.57 Å, where Hf had 7 O at 2.05 to 2.26 Å.", "The charge 0 is stable by only 0.01 eV, which is within this method's error, so it may not be stable at all.", "The search can miss holes that are trapped on separate anions, and the hybrid was given a further start for them only where its notes say so, on one choice of atoms. So a state with several holes may lie lower than any here, by some tenths of an eV or more, which would move or add levels on the valence band's side."]}, "run_times": ["HSE06 single point, with a search for lower states, in our DFT code, 2 runs (72 atoms): 518 to 616 s each on 8 vCPUs (AMD EPYC, Intel Xeon).", "HSE06 relaxation, with a search for lower states, in our DFT code, 7 runs (72 atoms): 307 to 1,719 s each on 8 vCPUs (AMD EPYC, Intel Xeon).", "HSE06 band edges of the host in our DFT code (12 atoms): 26 s on 16 vCPUs (AMD EPYC).", "HSE06 relaxation of the host's own cell in our DFT code (12 atoms): 180 s on 8 vCPUs (Intel Xeon).", "HSE06 band edges of the host in our DFT code (12 atoms): 40 s on 8 vCPUs (AMD EPYC).", "DD-RSH-CAM single point, with a search for lower states, in our DFT code, 2 runs (72 atoms): 738 to 1,817 s each on 8 vCPUs (AMD EPYC, Intel Xeon).", "DD-RSH-CAM relaxation, with a search for lower states, in our DFT code, 7 runs (72 atoms): 609 to 2,420 s each on 8 vCPUs (AMD EPYC, Intel Xeon).", "DD-RSH-CAM band edges of the host in our DFT code (12 atoms): 32 s on 16 vCPUs (AMD EPYC).", "DD-RSH-CAM relaxation of the host's own cell in our DFT code (12 atoms): 278 s on 8 vCPUs (Intel Xeon).", "DD-RSH-CAM band edges of the host in our DFT code (12 atoms): 132 s on 8 vCPUs (AMD EPYC).", "HSE06 single point of a reference in our DFT code, 2 runs (1 to 2 atoms): 16 to 61 s each on 8 vCPUs (AMD EPYC).", "r²SCAN single point, with a search for lower states, in our DFT code, 5 runs (72 atoms): 38 to 225 s each on 8 vCPUs (AMD EPYC, Intel Xeon).", "r²SCAN single point of a reference in our DFT code, 2 runs (1 to 2 atoms): 4 to 7 s each on 8 vCPUs (AMD EPYC)."]}